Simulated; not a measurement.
{"material": "amorphous SiO₂/largely crystalline HfO₂ with an oxide layer of Lu", "family": "dipole layers between amorphous silica and largely crystalline hafnia", "design": {"dopant": "Lu", "codopant": null, "share": 50}, "added_cations_1e14_per_cm2": {"Lu": 7.26}, "method": "Learned potentials made this structure. NEP89 quenched the two films, and PET-MAD relaxed them, and then, with every mass set to 25 u, melted the middle of the stack at 5000 K, held it at 3200 K for 4.5 ps, cooled it to 1400 K in 9 ps and then to 100 K, and relaxed it. r²SCAN at 500 eV (PAW, Γ point, dipole correction) then relaxed it for up to 12 steps, towards 0.12 eV/Å. Atoms tagged 0 stayed where the potentials put them, and those tagged 2 moved as one body. The undoped stacks' and crystalline oxides' values were calculated beforehand in the DFT code, with the same PAW files. A threshold shift is the vacuum step of a blank, which is the same stack with a layer of HfO₂, less this stack's.", "check_against_measurements": "This method missed its check: for six elements, differences between mean shifts were 0.32 V off, where 0.25 was allowed and predicting no change gives 0.44. That supports a large change's direction, and not its size. The other quantities are unchecked. No measured shift was compared for Lu.", "limits": "There is no silicon channel, gate metal or fixed charge, and the layer was put at the interface by hand. The potentials have no explicit long-range electrostatics. PET-MAD's energies favour large dipoles more than r²SCAN's do, so it probably exaggerates differences between layers. The slab's free faces can set its gap. The melt's height is fixed by an assumed volume for each oxide, which the added thickness mostly repeats.", "note": "This is one small glass. Its step scatters from glass to glass by 0.6 to 1.2 V, depending on the layer, so only the mean of many is a prediction. A state's shares are as the DFT code divides it among the atoms, and another division would give other shares.", "zero_of_the_shifts": "The blank only adds HfO₂ to HfO₂, which should shift nothing, yet its vacuum step lies 0.26 ± 0.05 V from that of the stack with no layer, for an unknown cause. So the zero of these shifts is unsure by about that much, and those from the blank were mostly more negative than the measured ones. This layer's mean shift is negative from the blank and positive from the stack with no layer, so the calculation doesn't show which way it moves a threshold.", "threshold_shift_of_all_cells_V": {"mean": -0.252, "standard_error": 0.076, "cells": 128, "mean_from_the_stack_with_no_layer": 0.013}, "r2SCAN": {"vacuum_step_hafnia_less_silica_eV": -2.173, "slab_gap_eV": 3.344, "highest_filled_state_shares": {"O": 0.9, "Si": 0.03, "Hf": 0.0, "Lu": 0.07}, "lowest_empty_state_shares": {"O": 0.5, "Si": 0.0, "Hf": 0.49, "Lu": 0.01}, "threshold_shift_V": 0.821, "largest_force_left_eV_per_angstrom": 0.107, "dopants": {"Lu": {"effective_coordination_number": 5.16, "oxygen_bond_angstrom": 2.18, "share_of_its_oxygens_on_Si": 0.47, "share_of_its_oxygens_on_Hf": 0.64}}, "Si_O_Si_bridges": 41, "oxygens_on_one_Si": 14, "O_O_bonds": 0}, "structure_from_the_learned_potentials": {"cell_angstrom": [10.5, 10.5, 29.0], "elements": "O O O O Si O O Si O Si O Si O O O O O Si Si O O Si Si Si O Si O O O Si O O O Si Si O O O Si O Si O O Si O Si O O Si O O O O O Si O O O O O O Si O Si Si O O O Si O O Si O O Hf O O O O O Hf O Hf Hf O O O Hf Hf O Hf Hf O O Hf Hf O O O O O O O O O Hf O O Hf Hf O O O O O O O Hf O O O Hf Hf Hf O Hf Hf O O O Hf O O O Hf O O O Hf O Hf O Hf O O O Lu Lu O Lu O Lu O Lu O O Lu Lu O O O O Lu O", "tags": "11101010110011101010101001111111010100000111000000000001100111001111000111221212221211212222211111112212122121221211212111211122221221122111212211111111111111111111", "positions_angstrom": [[1.421, 7.915, 12.5], [8.724, 7.341, 15.281], [10.092, 3.468, 11.465], [5.884, 2.443, 5.551], [1.135, 2.172, 14.486], [0.564, 1.267, 5.466], [4.356, 1.796, 12.243], [8.22, 1.629, 8.351], [9.102, 5.878, 8.987], [0.988, 6.983, 11.286], [4.979, 0.571, 7.317], [3.121, 4.092, 7.734], [9.958, 6.354, 11.556], [0.489, 9.736, 9.708], [9.374, 4.875, 14.314], [8.508, 2.124, 5.312], [9.515, 0.424, 11.569], [9.2, 8.319, 5.928], [1.491, 8.718, 8.972], [8.0, 7.351, 5.322], [5.646, 1.035, 9.822], [5.835, 0.018, 8.57], [9.055, 0.984, 13.011], [1.862, 1.843, 8.828], [3.276, 1.653, 5.682], [4.265, 8.02, 9.037], [8.326, 2.22, 9.853], [3.258, 4.852, 9.16], [2.209, 1.007, 14.744], [9.028, 5.827, 15.649], [7.885, 4.672, 11.098], [1.125, 7.35, 9.754], [7.012, 6.582, 7.599], [8.678, 5.995, 10.536], [3.934, 6.487, 6.221], [3.046, 9.069, 9.166], [9.583, 1.3, 7.548], [5.411, 6.386, 5.527], [4.66, 1.943, 6.501], [0.157, 7.94, 5.279], [6.974, 6.236, 5.998], [1.513, 0.36, 11.988], [3.172, 1.725, 9.797], [8.583, 3.148, 11.144], [1.915, 0.639, 7.737], [9.534, 1.0, 5.944], [1.792, 3.168, 7.866], [2.84, 7.321, 5.362], [8.152, 7.243, 8.56], [7.395, 0.229, 8.163], [2.162, 9.77, 5.476], [4.149, 7.168, 7.663], [7.429, 4.682, 5.68], [3.195, 5.057, 6.446], [1.643, 8.293, 5.859], [4.161, 10.02, 11.269], [4.15, 6.994, 10.295], [9.048, 9.944, 5.677], [7.467, 2.858, 7.593], [7.796, 7.413, 10.172], [1.958, 5.64, 11.381], [4.32, 1.033, 10.762], [4.41, 3.12, 7.59], [1.981, 0.748, 6.091], [3.49, 5.527, 10.608], [0.623, 1.728, 9.833], [5.601, 8.946, 8.882], [1.912, 3.136, 13.433], [7.337, 3.072, 5.985], [9.196, 7.953, 7.531], [1.437, 8.235, 7.456], [0.457, 0.438, 10.818], [5.496, 3.568, 17.85], [0.558, 8.567, 20.023], [2.229, 0.57, 23.293], [0.477, 6.969, 23.717], [2.6, 0.815, 17.71], [2.233, 9.817, 21.709], [2.259, 3.41, 18.124], [5.73, 9.824, 21.705], [9.228, 0.571, 23.291], [5.73, 7.297, 21.906], [7.456, 2.336, 17.916], [5.729, 0.574, 23.29], [7.639, 5.038, 16.154], [8.657, 0.898, 18.557], [5.729, 2.047, 21.9], [4.002, 2.056, 18.483], [7.481, 8.411, 22.189], [7.48, 4.529, 23.662], [5.729, 5.824, 23.294], [0.481, 3.156, 22.191], [3.981, 4.528, 23.666], [9.266, 3.389, 17.974], [4.134, 7.326, 18.102], [5.475, 5.017, 16.214], [0.226, 0.321, 16.438], [0.578, 0.541, 19.521], [1.761, 5.51, 14.518], [5.874, 1.128, 18.512], [0.48, 4.526, 23.662], [9.23, 7.292, 21.896], [3.872, 0.658, 19.908], [7.483, 6.971, 23.716], [7.452, 9.013, 20.043], [7.48, 3.161, 22.188], [2.23, 7.29, 21.903], [9.355, 8.704, 17.843], [3.978, 8.409, 22.193], [9.442, 4.461, 19.601], [7.48, 9.779, 23.664], [0.478, 9.776, 23.66], [7.427, 3.769, 19.885], [2.23, 2.04, 21.901], [0.85, 2.992, 15.871], [3.984, 8.582, 20.049], [3.978, 6.969, 23.721], [5.552, 4.753, 19.581], [9.231, 2.043, 21.901], [5.849, 6.092, 18.147], [0.328, 5.864, 19.505], [2.155, 4.829, 19.579], [3.979, 3.16, 22.191], [2.052, 10.016, 16.199], [0.881, 8.374, 15.687], [2.24, 9.936, 19.586], [2.229, 5.82, 23.294], [5.729, 4.575, 21.707], [3.979, 1.72, 23.717], [3.981, 9.778, 23.666], [1.988, 4.643, 16.28], [7.479, 1.721, 23.714], [9.227, 9.82, 21.706], [3.996, 3.394, 20.045], [5.629, 9.842, 19.526], [9.231, 4.569, 21.705], [0.48, 1.718, 23.72], [0.488, 3.346, 20.08], [9.329, 9.775, 19.508], [3.755, 3.892, 15.755], [9.229, 5.822, 23.288], [5.885, 4.241, 14.355], [0.481, 8.406, 22.188], [2.232, 4.568, 21.71], [4.303, 4.766, 11.724], [2.377, 8.702, 17.898], [0.472, 4.621, 12.899], [3.201, 10.476, 13.017], [7.467, 2.092, 16.04], [0.384, 1.906, 17.888], [8.019, 2.292, 12.525], [9.274, 9.293, 15.706], [3.328, 9.237, 14.778], [7.784, 3.42, 14.518], [5.313, 8.881, 17.862], [3.878, 5.934, 19.751], [4.088, 3.571, 13.362], [2.275, 7.492, 14.366], [2.287, 5.999, 17.809], [4.219, 6.575, 16.128], [8.51, 10.416, 14.029], [10.312, 5.7, 16.677], [0.521, 7.385, 17.918], [10.154, 1.902, 13.856]]}, "structure_after_r2SCAN": {"cell_angstrom": [10.5, 10.5, 29.0], "elements": "O O O O Si O O Si O Si O Si O O O O O Si Si O O Si Si Si O Si O O O Si O O O Si Si O O O Si O Si O O Si O Si O O Si O O O O O Si O O O O O O Si O Si Si O O O Si O O Si O O Hf O O O O O Hf O Hf Hf O O O Hf Hf O Hf Hf O O Hf Hf O O O O O O O O O Hf O O Hf Hf O O O O O O O Hf O O O Hf Hf Hf O Hf Hf O O O Hf O O O Hf O O O Hf O Hf O Hf O O O Lu Lu O Lu O Lu O Lu O O Lu Lu O O O O Lu O", "tags": "11101010110011101010101001111111010100000111000000000001100111001111000111221212221211212222211111112212122121221211212111211122221221122111212211111111111111111111", "positions_angstrom": [[1.638, 7.947, 12.53], [8.538, 7.187, 15.153], [10.06, 3.395, 11.455], [5.884, 2.443, 5.551], [0.951, 2.038, 14.342], [0.564, 1.267, 5.466], [4.228, 1.661, 12.265], [8.22, 1.629, 8.351], [9.132, 5.897, 9.002], [1.098, 7.026, 11.332], [4.979, 0.571, 7.317], [3.121, 4.092, 7.734], [10.028, 6.423, 11.576], [0.424, 9.713, 9.617], [9.194, 4.725, 14.242], [8.508, 2.124, 5.312], [9.367, 0.356, 11.407], [9.2, 8.319, 5.928], [1.502, 8.725, 8.956], [8.0, 7.351, 5.322], [5.614, 0.991, 9.854], [5.835, 0.018, 8.57], [8.887, 0.88, 12.853], [1.862, 1.843, 8.828], [3.276, 1.653, 5.682], [4.272, 8.02, 9.032], [8.284, 2.254, 9.831], [3.23, 4.855, 9.155], [2.004, 0.856, 14.603], [8.833, 5.68, 15.559], [7.933, 4.732, 11.124], [1.208, 7.373, 9.8], [7.012, 6.582, 7.599], [8.728, 6.058, 10.551], [3.934, 6.487, 6.221], [3.057, 9.079, 9.135], [9.583, 1.3, 7.548], [5.411, 6.386, 5.527], [4.66, 1.943, 6.501], [0.157, 7.94, 5.279], [6.974, 6.236, 5.998], [1.354, 0.321, 11.918], [3.143, 1.698, 9.819], [8.543, 3.168, 11.114], [1.915, 0.639, 7.737], [9.534, 1.0, 5.944], [1.792, 3.168, 7.866], [2.84, 7.321, 5.362], [8.152, 7.243, 8.56], [7.395, 0.229, 8.163], [2.162, 9.77, 5.476], [4.149, 7.168, 7.663], [7.429, 4.682, 5.68], [3.195, 5.057, 6.446], [1.643, 8.293, 5.859], [4.113, 9.925, 11.227], [4.176, 6.972, 10.286], [9.048, 9.944, 5.677], [7.467, 2.858, 7.593], [7.828, 7.449, 10.178], [1.998, 5.642, 11.42], [4.268, 0.952, 10.767], [4.41, 3.12, 7.59], [1.981, 0.748, 6.091], [3.503, 5.508, 10.596], [0.574, 1.719, 9.773], [5.612, 8.939, 8.872], [1.729, 3.069, 13.365], [7.337, 3.072, 5.985], [9.196, 7.953, 7.531], [1.437, 8.235, 7.456], [0.342, 0.417, 10.716], [5.281, 3.45, 17.747], [0.322, 8.445, 19.907], [1.988, 0.476, 23.185], [0.235, 6.875, 23.61], [2.386, 0.7, 17.616], [1.991, 9.723, 21.601], [2.003, 3.281, 18.046], [5.488, 9.73, 21.598], [8.987, 0.478, 23.183], [5.488, 7.203, 21.798], [7.226, 2.227, 17.809], [5.488, 0.48, 23.182], [7.434, 4.918, 16.069], [8.425, 0.785, 18.459], [5.488, 1.953, 21.792], [3.777, 1.939, 18.389], [7.239, 8.317, 22.081], [7.238, 4.435, 23.555], [5.488, 5.73, 23.186], [0.239, 3.063, 22.083], [3.739, 4.434, 23.558], [9.038, 3.276, 17.874], [3.913, 7.225, 18.036], [5.264, 4.915, 16.119], [0.013, 0.173, 16.314], [0.34, 0.408, 19.399], [1.568, 5.442, 14.493], [5.648, 1.018, 18.423], [0.238, 4.433, 23.555], [8.988, 7.198, 21.789], [3.637, 0.559, 19.819], [7.241, 6.877, 23.608], [7.218, 8.888, 19.939], [7.239, 3.067, 22.081], [1.988, 7.196, 21.795], [9.162, 8.601, 17.689], [3.737, 8.315, 22.085], [9.221, 4.357, 19.49], [7.238, 9.685, 23.556], [0.236, 9.682, 23.552], [7.193, 3.658, 19.788], [1.988, 1.946, 21.794], [0.657, 2.814, 15.764], [3.759, 8.474, 19.946], [3.736, 6.876, 23.613], [5.323, 4.634, 19.478], [8.989, 1.949, 21.794], [5.607, 5.976, 18.038], [0.12, 5.745, 19.378], [1.932, 4.718, 19.476], [3.737, 3.066, 22.083], [1.872, 9.918, 16.101], [0.792, 8.214, 15.589], [2.006, 9.829, 19.481], [1.988, 5.726, 23.187], [5.487, 4.481, 21.6], [3.737, 1.626, 23.609], [3.739, 9.684, 23.558], [1.724, 4.484, 16.206], [7.237, 1.627, 23.607], [8.986, 9.726, 21.598], [3.77, 3.29, 19.939], [5.404, 9.746, 19.422], [8.989, 4.476, 21.597], [0.238, 1.624, 23.613], [0.247, 3.244, 19.984], [9.094, 9.644, 19.369], [3.536, 3.822, 15.695], [8.988, 5.729, 23.181], [5.684, 4.129, 14.282], [0.239, 8.312, 22.08], [1.99, 4.475, 21.602], [4.304, 4.664, 11.666], [2.171, 8.583, 17.814], [0.352, 4.643, 12.858], [3.006, 10.216, 12.921], [7.25, 1.956, 15.942], [0.124, 1.759, 17.76], [7.901, 2.247, 12.42], [9.152, 9.143, 15.5], [3.274, 9.186, 14.822], [7.581, 3.285, 14.416], [5.1, 8.767, 17.782], [3.656, 5.826, 19.665], [3.9, 3.453, 13.281], [2.424, 7.322, 14.473], [2.108, 5.876, 17.687], [4.049, 6.526, 15.973], [8.323, 10.282, 13.836], [10.102, 5.554, 16.602], [0.327, 7.276, 17.794], [9.98, 1.734, 13.747]]}, "run_times": ["melt and quench of 2 cells with the learned potential PET-MAD, 64 runs (164 atoms): 2,737 to 4,659 s each on 4 vCPUs (AMD EPYC, Intel Xeon).", "r²SCAN relaxation, 128 runs (164 atoms): 130 to 1,307 s each on 16 vCPUs (AMD EPYC, Intel Xeon).", "HSE06 single point, 4 runs (164 atoms): 473 to 563 s each on 16 vCPUs (AMD EPYC)."]}